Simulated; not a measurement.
{"formula": "Cr2N", "space_group": "P-31m", "property": "relaxed structure and ground state", "method": {"name": "LDA", "program": "dft", "in_general": "The crystal is relaxed with density functional theory in a plane-wave PAW code, using LDA, the local density approximation, with spin. DFT starts from a learned potential's guess (PET-MAD or PET-OMat) where that lies near the starting structure, and from the starting structure too where the guess goes far. A few collinear magnetic orders are tried wherever a moment survives, and the relaxation keeps the starting symmetry unless such an order lowers it. All this is at 0 K, for perfectly ordered crystals, without zero-point energy, spin–orbit coupling, a Hubbard U or long-range dispersion forces.", "caveats": ["Its PAW files were made for PBE, and in tests two programs' LDA formation energies typically differed by 0.01 eV per atom, and by 0.02 in oxides."]}, "structure": {"cell": {"a": 4.685, "c": 4.319}, "sites": [["Cr", "6k", 0.3262, 0, 0.2535], ["N", "1a", 0, 0, 0], ["N", "2d", "1/3", "2/3", 0.5]], "relaxed_in": "LDA", "starting_structure": "a measured one from the Crystallography Open Database", "before_relaxation": {"space_group": "P-31m", "cell": {"a": 4.811, "c": 4.477}, "sites": [["Cr", "6k", 0.333, 0, 0.2491], ["N", "1a", 0, 0, 0], ["N", "2d", "1/3", "2/3", 0.5]]}}, "values": {"volume_Å3_per_atom": 9.12, "density_g_per_cm3": 7.16, "formation_energy_eV_per_atom": -0.682, "band_gap_eV": 0.0, "magnetic_order": "none"}, "measured": ["Measured at an unlisted temperature: a = 4.811 Å and c = 4.477 Å (Cabana et al., Inorganic Chemistry, 2004; COD 4311894). The relaxed volume is 8.5% smaller. In the measured cell, the relaxed fractional coordinates put every atom within 0.04 Å of its measured place."], "notes_on_the_results": {"notes": ["Relaxed Cr₂N: space group P-31m, 9 atoms in the primitive cell, 9.12 Å³ per atom, 7.16 g/cm³", "Neighbours: Cr has 3 N (1 at 1.88 and 2 at 1.90 Å) and 12 Cr at 2.62 to 2.73 Å. N1 has 6 Cr at 1.88 Å [NCr₆ octahedron]. N2 has 6 Cr at 1.90 Å [NCr₆ octahedron].", "Formation energy: −0.682 eV per atom, from bcc Cr (space group Im-3m) and N₂ molecules.", "Magnetism: no moments. No lower state came from starting with parallel or opposed spins. The first, coarse run had moments, which died in the relaxation.", "Band gap (LDA): none, so it is a metal. The density of states at the Fermi level, averaged over about 0.1 eV, is 0.98 per eV per atom."]}, "run_times": {"this_calculation": ["LDA single point, 16 runs: from 7 s (9 atoms, 8×8×8 k-mesh, light settings) to 54 s (9 atoms, 392 k-points, spin-polarised, light settings) on 4 vCPUs, summing to 5.2 min.", "LDA single point, 3 runs (18 atoms, 256 k-points, spin-polarised, light settings): 14 to 19 s each on 16 vCPUs (Intel Xeon), summing to 47 s.", "LDA relaxation, 2 runs (9 atoms, 576 k-points, spin-polarised, 8 steps): 8 to 12 s each on 16 vCPUs.", "LDA single point with band energies (9 atoms, 9×9×9 k-mesh, bands at 315 k-points): 42 s on 4 vCPUs (Intel Xeon).", "Together these used 42 vCPU-minutes."]}}